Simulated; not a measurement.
{"formula": "VCo3", "space_group": "P6_3/mmc", "property": "relaxed structure and ground state", "method": {"name": "PBE+D3", "program": "dft", "in_general": "The crystal is relaxed with density functional theory in a plane-wave PAW code, using PBE+D3, with spin. That is PBE, a GGA functional, with the D3(BJ) correction for dispersion forces. DFT starts from a learned potential's guess (PET-MAD or PET-OMat) where that lies near the starting structure, and from the starting structure too where the guess goes far. A few collinear magnetic orders are tried wherever a moment survives, and the relaxation keeps the starting symmetry unless such an order lowers it. All this is at 0 K, for perfectly ordered crystals, without zero-point energy, spin–orbit coupling or a Hubbard U."}, "structure": {"cell": {"a": 4.924, "c": 12.004}, "sites": [["V", "2b", 0, 0, 0.25], ["V", "4f", "1/3", "2/3", 0.0887], ["Co", "6h", 0.5044, 0.0088, 0.25], ["Co", "12k", 0.1661, 0.3322, 0.5826]], "relaxed_in": "PBE+D3", "starting_structure": "a calculated one from the Materials Project", "before_relaxation": {"space_group": "P6_3/mmc", "cell": {"a": 4.924, "c": 12.012}, "sites": [["V", "2b", 0, 0, 0.25], ["V", "4f", "1/3", "2/3", 0.089], ["Co", "6h", 0.5047, 0.0094, 0.25], ["Co", "12k", 0.1662, 0.3324, 0.5825]]}}, "values": {"volume_Å3_per_atom": 10.5, "density_g_per_cm3": 9.0, "formation_energy_eV_per_atom": -0.208, "band_gap_eV": 0.0, "magnetic_order": "none"}, "notes_on_the_results": {"notes": ["Relaxed VCo₃: space group P6_3/mmc, 24 atoms in the primitive cell, 10.50 Å³ per atom, 9.00 g/cm³", "Neighbours: V1 has 12 Co at 2.46 Å [anticuboctahedron]. V2 has 12 Co (3 at 2.42, 6 at 2.46 and 3 at 2.50 Å) [cuboctahedron]. Co1 has 8 Co (2 at 2.40, 4 at 2.45 and 2 at 2.53 Å) and 4 V (2 at 2.42 and 2 at 2.46 Å) [anticuboctahedron]. Co2 has 8 Co (2 at 2.44, 4 at 2.45 and 2 at 2.47 Å) and 4 V (3 at 2.46 and 1 at 2.50 Å) [cuboctahedron]. The shortest V–V distance is 3.44 Å.", "Formation energy: −0.208 eV per atom, from bcc V (space group Im-3m) and ferromagnetic hcp Co (space group P6_3/mmc).", "Magnetism: no moments. No lower state came from starting with parallel or opposed spins.", "Band gap (PBE+D3): none, so it is a metal. The density of states at the Fermi level, averaged over about 0.1 eV, is 0.68 per eV per atom."]}, "run_times": {"this_calculation": ["PBE+D3 single point, 11 runs (24 atoms): from 10 s (144 k-points, light settings) to 54 s (147 k-points, spin-polarised, light settings) on 4 vCPUs (AMD EPYC), summing to 4.9 min.", "PBE+D3 single point, 4 runs (spin-polarised, light settings): from 10 s (24 atoms, 147 k-points) to 41 s (48 atoms, 72 k-points) on 16 vCPUs, summing to 1.9 min.", "PBE+D3 relaxation (24 atoms, 192 k-points, 6 steps): 9 s on 16 vCPUs (AMD EPYC).", "PBE+D3 single point with band energies (24 atoms, 256 k-points, bands at 104 k-points): 17 s on 16 vCPUs (AMD EPYC).", "s-dftd3, D3 dispersion energies at several volumes (24 atoms): 2 s on 4 vCPUs (AMD EPYC).", "Together these used 57 vCPU-minutes."]}}